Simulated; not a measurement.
{"formula": "Mo2N", "space_group": "I4_1/amd", "property": "dilute substitutional solute", "of": {"solute": "Ga"}, "method": {"name": "r²SCAN supercell, relaxed in a fixed cell and corrected for its strain", "program": "dft", "known_error": "In pure non-magnetic metals, plain r²SCAN missed 22 measured heats of solution by 0.13 eV on average and up to 0.5, 32 changes of volume by 0.6 Å³ and up to 3.8, with transition metals' the worst, and 18 bindings with a vacancy by 0.07 eV and up to 0.2, and all three heats at saturation were 0.3 to 0.7 eV too high; no compound was checked."}, "notes": ["One atom of Ga took the place of one of Mo or N in a supercell of 72 atoms that repeats every 9.9 Å, and the atoms were relaxed in the fixed cell. Each of two unlike sites was calculated.", "No site between the atoms was calculated. Each relaxation kept its starting symmetry, so a lower form with less would have been missed. Zero-point motion and the entropy of vibrations are left out.", "The remaining notes are on the crystal's structure and ground state.", "A real form can lie above another if it is made at high pressure or temperature. DFT can also misrank two forms, as r²SCAN puts rutile above anatase, and hcp Co above bcc."], "caution": "The crystal's structure or ground state is in some doubt; see the notes after the results.", "structure": {"origin_choice": 2, "cell": {"a": 4.256, "c": 7.922}, "sites": [["Mo", "8e", 0, 0.25, 0.1386], ["N", "4a", 0, 0.75, 0.125]], "relaxed_in": "r²SCAN", "starting_structure": "a measured one from the Crystallography Open Database"}, "values": {"replaces": "Mo", "heat_of_solution_from_its_element_eV": 0.76, "chemical_potential_of_the_replaced_atom_for_that_heat_from_its_element_eV": 0.0, "heat_of_solution_at_saturation_eV": 1.5, "change_of_volume_Å3_per_solute_atom": 0.0}, "ground_state": {"method": "r²SCAN", "program": "dft", "energy_above_hull_meV_per_atom": 44, "magnetic_order": "none"}, "notes_on_the_results": {"notes": ["Its heat of solution on Mo is 0.76 eV, counted from α-Ga (space group Cmce). That is for the growth of the host that favours the solute most, with a chemical potential, counted from the element at 0 K, of 0.00 eV for Mo, in equilibrium with solid Mo₅N₆ (structure by analogy). It would be 4.01 eV on N, in the growth that favours each. At saturation the heat on Mo is 1.50 eV, with chemical potentials, counted from the elements at 0 K, of −0.75 eV for Ga and 0.00 eV for Mo, in equilibrium with solid Mo₅N₆ (structure by analogy) and solid Mo₃Ga from the Materials Project. The higher that is, the less dissolves. The host lies 44 meV per atom above its competing phases, which set the chemical potentials. Its own atoms' are on average that much higher, and one element's may be several times that, which would shift the heats.", "Relaxing moves the nearest atoms: 3 N by between 0.04 Å inwards and 0.15 Å outwards. By the cell's stress and the host's bulk modulus, each atom of Ga would hardly change the crystal's volume, by 0.0 Å³. No moment was put on the solute.", "The remaining notes are on the crystal's structure and ground state.", "Another structure of this formula, one built by analogy with a form of Tc₂N, in space group P6_3/mmc, lies 25 meV per atom below the crystal."]}, "run_times": {"this_property": ["Choice of a supercell: 2 s on 16 vCPUs (Intel Xeon).", "r²SCAN single point, 9 runs: from 18 s (6 atoms, 2,160 k-points) to 5.4 min (72 atoms, 180 k-points) on 16 vCPUs (AMD EPYC), summing to 26 min.", "r²SCAN relaxation in a fixed cell, 4 runs (72 atoms, 3×3×3 k-mesh): from 2.2 min (7 steps) to 3.4 min (9 steps) on 16 vCPUs (AMD EPYC), summing to 11 min.", "Together these used 10 vCPU-hours.", "Its runs, timed or not, include those on the perfect crystal, but not any shared ones behind its elements' energies and its competing phases."]}}